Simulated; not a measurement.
{"formula": "VZn2", "space_group": "I4/mmm", "property": "magnetic ordering temperature, exchange couplings and magnons", "method": {"name": "r²SCAN linear response, with a classical Monte Carlo", "program": "The DFT code and UppASD 6.0.2"}, "notes": ["The spins are turned slightly, with all the electrons free to relax, and the energy is mapped on E = −Σ J e·e over pairs of unit vectors, so a positive J favours parallel spins.", "The Curie–Weiss temperature is much rougher than an ordering temperature, and can have the wrong sign where couplings compete.", "A coupling's neighbours are the number of such pairs that an atom of its first site has, on average.", "The remaining notes are on the crystal's structure and ground state.", "r²SCAN's large moments on V made several metals' volumes over 5% too large in our tests."], "caution": "Some of these results are doubtful; see the notes after them.", "values": {"neel_temperature_K": 766, "mean_field_temperature_K": 1440, "curie_weiss_temperature_K": -1730, "model_keeps_the_order": true, "magnon_bandwidth_meV": 542, "fastest_magnon_speed_km_per_s": 190, "slowest_magnon_speed_km_per_s": 58, "mean_spins_with_what_they_induce_μB": {"V": 1.67}, "chief_couplings": [{"pair": "V–V", "distance_Å": 2.63, "neighbours": 4, "spins": "opposed", "J_meV": -87.2}, {"pair": "V–V", "distance_Å": 3.72, "neighbours": 4, "spins": "parallel", "J_meV": -17.5}, {"pair": "V–V", "distance_Å": 5.25, "neighbours": 4, "spins": "parallel", "J_meV": 16.6}, {"pair": "V–V", "distance_Å": 5.88, "neighbours": 8, "spins": "opposed", "J_meV": -5.6}, {"pair": "V–V", "distance_Å": 7.3, "neighbours": 8, "spins": "opposed", "J_meV": -3.3}, {"pair": "V–V", "distance_Å": 7.3, "neighbours": 8, "spins": "parallel", "J_meV": -2.2}, {"pair": "V–V", "distance_Å": 7.88, "neighbours": 4, "spins": "opposed", "J_meV": 4.7}]}, "structure": {"cell": {"a": 2.627, "c": 12.012}, "sites": [["V", "2a", 0, 0, 0], ["Zn", "4e", 0, 0, 0.3327]], "relaxed_in": "r²SCAN", "starting_structure": "a calculated one from the Alexandria database"}, "ground_state": {"method": "r²SCAN", "program": "dft", "energy_above_hull_meV_per_atom": 0, "magnetic_order": "antiferromagnetic"}, "notes_on_the_results": {"notes": ["The state that began with all its spins parallel has lost its moments, and lies 141 meV per spin above this order in r²SCAN, which is far less than parallel spins do in the model. So its spins don't follow the model, and none of these values can be relied on.", "In this calculation it is a metal.", "All of one atom's couplings add up to: V +379 meV. In such a sum each counts as positive where it favours this order. The model fades them out between 12 and 24 Å, and each sum is of the faded ones, though the chief couplings are given whole. In the model, parallel spins lie 411 meV per spin above this order, with the structure held.", "In the model this order is stable against every small turn, so no spiral, canting or other order lies lower.", "In one direction its order has next to no stiffness, since its layers or chains are hardly coupled or since couplings cancel, and a lone layer or chain of such spins never quite orders. So the Monte Carlo's figure is only an estimate: the temperature at which the order spreads across the finite sample that was simulated, or across one of its layers. Whether and where the real crystal orders would depend on its anisotropy and on quantum fluctuations, which are left out.", "The magnons are from linear spin-wave theory without anisotropy. The higher magnons would be broadened by the electrons' spin flips.", "The response is on a k-mesh of 1,280 points, with a smearing of 0.1 eV.", "A metal's distant couplings converge slowly. In our test on 142 metals of up to 16 atoms, by the force theorem, a k-mesh 1.5 times as fine, with the couplings faded out by 36 Å, changed the mean-field temperature by a median 1%. It changed those stiffnesses and magnon speeds that we would give as values by a median 3%, and one in ten by over 14%, and it reversed the order's stability against small turns in 9 of the metals.", "The remaining notes are on the crystal's structure and ground state.", "Only some starts reach its moments, and DFT often gives such a metal moments that the real one lacks, so this one's may not be real.", "In its magnetic order, a distortion strains the crystal by up to 1.0%, which is averaged out in the structure that is given."]}, "run_times": {"this_property": ["r²SCAN single point (6 atoms, 200 k-points, spin-polarised, light settings): 6 s on 4 vCPUs (AMD EPYC).", "r²SCAN single point with exchange couplings (6 atoms, 1,280 k-points, spin-polarised): 8.8 min on 4 vCPUs (Intel Xeon).", "UppASD, classical Heisenberg Monte Carlo temperature scan with the model's ground state and spin waves (2 spins and 1,386 couplings per cell, supercells of some thousands of spins): 7.6 min on 4 vCPUs (AMD EPYC).", "Together these used 66 vCPU-minutes."]}}